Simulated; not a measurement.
{"formula": "Tl3USb2Se6", "space_group": "C2/m", "property": "magnetic ground state among collinear orders", "method": {"name": "r²SCAN+rVV10", "program": "dft", "known_error": "On compounds of Ce, Yb and the actinides in our tests, it told rightly whether a magnet has a net moment or is an antiferromagnet in 29 of 41, and gave moments to 30 of 43 that have no magnetic order. Its competing phases and elements may have used any of our builds. Put on one zero, their energies agreed within 0.13 meV per atom in nine of ten, but about one magnetic run in fifty ended in another state."}, "notes": ["The moments are spins alone, and a site's is that within a sphere whose radius is about 0.4 of its atom's shortest bond.", "The values with spin–orbit coupling rest on a further run, with no atom moved and the spins started along c. All the others leave it out. A small change in an actinide's spin doesn't show that the coupling matters little.", "A partly filled 5f shell has several states in r²SCAN, and a calculation can end in one that is up to 0.1 eV per atom above the lowest, with another gap and another ranking of the magnetic orders.", "The moments on uranium are the spins alone, without the orbital moment, which opposes the spin and is usually as large or larger. The real moments on uranium, and their order, may be quite different, or they may vanish.", "r²SCAN puts the filled 5f levels of uranium too high and the empty ones too low, which can close a gap.", "r²SCAN+rVV10 can give a metal moments that are too large, or that the real one lacks, and can choose the wrong order."], "caution": "Some of these results are doubtful; see the notes after them.", "structure": {"cell": {"a": 7.282, "b": 12.615, "c": 7.968, "beta": 107.83}, "sites": [["Tl", "2a", 0, 0, 0], ["Tl", "4g", 0, 0.3352, 0], ["U", "2d", 0, 0.5, 0.5], ["Sb", "4h", 0, 0.1665, 0.5], ["Se", "4i", 0.2318, 0, 0.7086], ["Se", "8j", 0.2394, 0.3315, 0.7117]], "relaxed_in": "r²SCAN+rVV10", "starting_structure": "a calculated one from the Alexandria database"}, "values": {"magnetic_order": "antiferromagnetic", "kind_of_order_is_decided_in_this_method": false, "net_moment_μB_per_formula_unit": 0.0, "site_moments_μB": {"U": [2.6, -2.6]}, "with_spin_orbit": {"sizes_of_spin_moments_μB": {"U": 2.41}}, "without_it_on_the_same_k_points": {"sizes_of_spin_moments_μB": {"U": 2.59}}, "list_of_orders_from_another_structure_or_filling": [{"order": "the ground state's order (spins opposed in 2/3 of the U–U pairs at 7.29 Å and all at 7.96 Å)", "energy_meV_per_magnetic_atom": -30}, {"order": "spins opposed in 2/3 of the U–U pairs at 7.29 Å and none at 7.96 Å", "energy_meV_per_magnetic_atom": -1.0}, {"order": "spins opposed in none of the U–U pairs at 7.29 Å and all at 7.96 Å", "energy_meV_per_magnetic_atom": -0.5}, {"order": "parallel spins", "energy_meV_per_magnetic_atom": 0}]}, "ground_state": {"method": "r²SCAN+rVV10", "program": "dft", "energy_above_hull_meV_per_atom": 33}, "notes_on_the_results": {"notes": ["By their coarse meshes of k-points, the list's energies can be several meV off.", "The magnetic order is undecided, since the lowest states are too close to rank with confidence. One of them has a net moment of 3.0 μB per formula unit, and the values are for another. Spins are opposed in 2/3 of the U–U pairs at 7.28 Å and in all at 7.97 Å. The spins form alternating (1 1 −1) layers, 5.5 Å apart. With its spins parallel, the net moment is 2.96 μB per formula unit, which counts the spin outside the spheres too.", "This is the lowest state found from seven collinear starts. The list's distances and energies, per U, are from rougher runs with fewer k-points, on the structure to which parallel spins first relaxed. With the two compared states relaxed and with the full k-points, this state lies 0.6 meV per U below parallel spins. The list leaves out further states, from −0.4 up.", "Parallel spins gain 27 meV per U by a distortion that changes the crystal's symmetry, to which an opposed order led, and the comparison allows for that. Much of that gain may come from another filling of the f orbitals, and not from the atoms' moves.", "In its magnetic order, a distortion shifts atoms by up to 0.03 Å, which is averaged out in the structure that is given.", "The list is from before parallel spins gained 27 meV per U, so its differences hold much of that gain, and aren't couplings of the spins."]}}